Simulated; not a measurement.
{"formula": "ZrO2", "space_group": "P2_1/c", "property": "Seebeck coefficient against doping and temperature", "of": {"carriers": "holes"}, "method": {"name": "Boltzmann equation at a constant relaxation time, on HSE06's bands with spin–orbit coupling, as our own script fitted them to its levels and r²SCAN's", "program": "The DFT code and BoltzTraP2 26.3.1", "known_error": "In our only tests with gaps over 1 eV in r²SCAN, on three oxides and TiCoSb, whose gaps reach 2.2 eV, it fell short of all 14 measured coefficients, typically by a third."}, "notes": ["BoltzTraP2 interpolated the bands from 251 k-points that symmetry leaves distinct, and misses further points near the edges by about 1 meV.", "Each mass is that of one parabolic band with as many holes and the same conductivity or Seebeck coefficient.", "While one sign of carrier conducts, the coefficient depends on how the relaxation time changes with energy, and not on its length. The second set of values has scattering in proportion to the density of states, which in doped crystals missed measurements by more, nearly always falling short, and sometimes had the wrong sign.", "Doping only moves the Fermi level in the static crystal's bands, which is crude at 10²¹ per cm³. Phonon drag and polarons are left out, and whether the crystal can be so doped or so heated isn't calculated.", "The remaining notes are on the crystal's structure and ground state.", "The gap in r²SCAN is typically 20 to 30% too narrow, by our tests."], "caution": "Some of these results are doubtful; see the notes after them.", "values": {"net_doping_per_cm3": [1e+18, 1e+19, 1e+20, 1e+21], "seebeck_coefficient_microvolt_per_K": {"300 K": [680, 482, 287, 103], "600 K": [748, 550, 352, 156], "900 K": [785, 587, 389, 192]}, "seebeck_coefficient_with_scattering_by_density_of_states_microvolt_per_K": {"300 K": [625, 428, 243, 103], "600 K": [725, 527, 330, 140], "900 K": [758, 560, 362, 163]}, "seebeck_coefficient_by_axis_microvolt_per_K": {"best conducting": {"300 K": [690, 492, 296, 103], "600 K": [748, 549, 350, 150], "900 K": [778, 580, 381, 182]}, "second": {"300 K": [672, 474, 281, 103], "600 K": [745, 547, 349, 154], "900 K": [778, 580, 382, 184]}, "third": {"300 K": [628, 430, 237, 86], "600 K": [784, 587, 394, 250], "900 K": [898, 700, 503, 318]}}, "conductivity_over_relaxation_time_1e18_per_ohm_m_s": {"300 K": [0.012, 0.12, 1.2, 12], "600 K": [0.012, 0.12, 1.2, 11], "900 K": [0.011, 0.11, 1.1, 11]}, "conductivity_over_relaxation_time_by_axis_1e18_per_ohm_m_s": {"best conducting": {"300 K": [0.02, 0.2, 2.0, 21], "600 K": [0.02, 0.2, 2.0, 20], "900 K": [0.019, 0.19, 1.9, 18]}, "second": {"300 K": [0.014, 0.14, 1.4, 13], "600 K": [0.013, 0.13, 1.3, 13], "900 K": [0.012, 0.12, 1.2, 12]}, "third": {"300 K": [0.0017, 0.017, 0.16, 1.0], "600 K": [0.0014, 0.014, 0.14, 1.4], "900 K": [0.0019, 0.019, 0.2, 2.3]}}, "fermi_level_below_the_valence_band_top_eV": {"300 K": [-0.13, -0.07, -0.01, 0.08], "600 K": [-0.33, -0.21, -0.08, 0.07], "900 K": [-0.53, -0.35, -0.17, 0.03]}, "conductivity_mass_in_electron_masses": {"300 K": [2.4, 2.4, 2.4, 2.4], "600 K": [2.4, 2.4, 2.4, 2.5], "900 K": [2.5, 2.5, 2.5, 2.6]}, "seebeck_mass_in_electron_masses": {"300 K": [4.2, 4.2, 4.3, 3.7], "600 K": [3.6, 3.6, 3.6, 3.2], "900 K": [3.2, 3.2, 3.2, 3.0]}, "highest_power_factor_over_relaxation_time_1e10_W_per_m_K2_s": {"300 K": 15, "600 K": 28, "900 K": 40}, "doping_at_that_power_factor_per_cm3": {"300 K": 5e+20, "600 K": 9e+20, "900 K": 1e+21}, "seebeck_coefficient_at_that_power_factor_microvolt_per_K": {"300 K": 157, "600 K": 168, "900 K": 192}, "gap_of_these_bands_eV": 5.21}, "structure": {"cell": {"a": 5.154, "b": 5.226, "c": 5.331, "beta": 99.41}, "sites": [["Zr", "4e", 0.2239, 0.0421, 0.2903], ["O", "4e", 0.0503, 0.7573, 0.0222], ["O", "4e", 0.4311, 0.1671, 0.6554]], "relaxed_in": "r²SCAN", "starting_structure": "a calculated one from the Open Quantum Materials Database"}, "ground_state": {"method": "r²SCAN", "program": "dft", "energy_above_hull_meV_per_atom": 0, "magnetic_order": "none"}, "notes_on_the_results": {"notes": ["The bands are r²SCAN's, corrected by a fit to HSE06's own levels at 45 k-points. Near the edges the fit misses a point that is left out of it by about 2 meV, on average.", "The bands have a gap of 5.21 eV, against a gap of 4.16 eV in r²SCAN with spin–orbit coupling.", "Within 0.3 eV of their top, the valence bands have maxima at Γ (one valley) and at Γ (one valley, 0.21 eV lower).", "The values without an axis are for grains of all orientations side by side. In so low a symmetry the axes are the conductivity's principal ones, which are found anew at each doping and temperature. It can conduct under 5% as well along the third as it does at best, so the coefficient there is of little use.", "The highest power factor is sought among the dopings of 10¹⁷ to 10²¹ per cm³ that give the coefficient the carriers' own sign, and leave the Fermi level within 0.5 eV of the gap. At 900 K it is still rising at one of those limits.", "The remaining notes are on the crystal's structure and ground state.", "The crystal's relaxation moved far from the starting structure."]}, "run_times": {"this_property": ["r²SCAN+SOC single point with band energies, 5 runs (12 atoms, 72 k-points): from 8 s (bands at 13 k-points) to 20 s (bands at 101 k-points) on 16 vCPUs (AMD EPYC), summing to 75 s.", "Gaussian-process model of a hybrid's correction to the bands, 3 runs: 1 to 2 s each on 4 vCPUs (AMD EPYC), summing to 5 s.", "HSE06+SOC single point with band energies, 2 runs (12 atoms, 36 k-points, light settings): 67 s (bands at 13 k-points) and 88 s (bands at 18 k-points) on 16 vCPUs (AMD EPYC).", "BoltzTraP2, band interpolation and Boltzmann transport (12 atoms, 11 bands, 251 irreducible k-points): 6 s on 4 vCPUs (AMD EPYC).", "BoltzTraP2, band interpolation and search for valleys (12 atoms, 11 bands, 251 irreducible k-points): 3 s on 4 vCPUs (AMD EPYC).", "Together these used 62 vCPU-minutes."]}}